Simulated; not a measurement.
{"formula": "Rb2CeTe3", "space_group": "C2/m", "property": "refractive index and optical absorption", "method": {"name": "r²SCAN with spin–orbit coupling, by independent particles, with the shift that would give HSE06's gap without the coupling, and without excitons, local fields or phonons", "program": "dft", "known_error": "In our tests it missed 15 measured gaps of compounds of Tl, Pb or Bi by 0.4 eV on average, mostly too low, and eight refractive indices were 4% too high."}, "notes": ["Each transition is smeared by 0.1 eV, which limits how well an onset is placed.", "r²SCAN misplaces the f levels of Ce, so the transitions from or to them are unreliable.", "The remaining notes are on the crystal's structure and ground state.", "r²SCAN leaves the 4f electron of trivalent Ce at the Fermi level, which can make an insulator a metal. A partly filled 4f shell has several states in r²SCAN, and a calculation can end in one that is up to 0.1 eV per atom above the lowest.", "Without spin–orbit coupling, a narrow gap in r²SCAN+rVV10 of a compound of Sb, Te, Hg or Tl can be too wide as well as too narrow.", "With spin–orbit coupling a gap in r²SCAN+rVV10 is usually too narrow, so it needn't be nearer the real one than the gap without."], "caution": "The crystal's structure or ground state is in some doubt; see the notes after the results.", "structure": {"cell": {"a": 8.222, "b": 14.215, "c": 8.79, "beta": 108.31}, "sites": [["Rb", "2a", 0, 0, 0], ["Rb", "2d", 0, 0.5, 0.5], ["Rb", "4g", 0, 0.3486, 0], ["Ce", "4h", 0, 0.1684, 0.5], ["Te", "4i", 0.1953, 0, 0.7028], ["Te", "8j", 0.2411, 0.1874, 0.2902]], "relaxed_in": "r²SCAN+rVV10", "starting_structure": "a calculated one, made by putting other elements into a structure from the Materials Project or the Crystallography Open Database and relaxing it with the learned potential PET-OMat"}, "values": {"refractive_index_at_long_wavelengths": 2.6, "electronic_permittivity": 6.75, "refractive_index_at_589_nm": 2.47, "refractive_index_at_589_nm_by_polarisation": {"along a": 2.48, "along b": 2.48, "perpendicular to the ab plane": 2.52}, "birefringence_at_long_wavelengths": 0.279, "birefringence_at_589_nm": 0.041, "abbe_number": null, "onset_of_direct_absorption_at_1_per_μm_eV": 1.32, "onset_above_band_gap_eV": 0.02, "onset_of_direct_absorption_at_10_per_μm_eV": 1.59, "direct_absorption_at_589_nm_per_μm": 27, "efficiency_of_an_ideal_solar_cell_0.5_μm_thick_by_direct_absorption_percent": 32.5}, "ground_state": {"method": "r²SCAN+rVV10", "program": "dft", "energy_above_hull_meV_per_atom": 63, "magnetic_order": "none"}, "notes_on_the_results": {"notes": ["Every transition is moved up by 0.56 eV, which without the coupling would make the least direct gap 1.47 eV, as in HSE06. The coupling narrows r²SCAN's least direct gap by 0.17 eV, to 0.74 eV, which the shift makes 1.30 eV. It narrows r²SCAN's band gap by 0.17 eV, and the same change turns the 1.47 eV in HSE06 into 1.30 eV.", "Some polarisation reaches 1 per μm at 1.31 eV, and at 1.40 eV all of them do, a spread of 0.10 eV. The first polarisation lies along b and the last nearly perpendicular to the ab plane, 90° apart.", "Up to 8 eV, the mean ε₂, smoothed by 0.1 eV, has peaks of 6.4 at 2.0 eV, 5.7 at 4.0 eV and 5.4 at 5.9 eV.", "Light of 589 nm lies above the direct gap, so the index there is the real part of a complex one, which we haven't tested and which can change fast with the wavelength. The mean index doesn't rise from 656 nm to 486, where it is 2.96 and 2.14, so it has no Abbe number.", "Sunlight (AM1.5G) offers 35.8 mA/cm² above the band gap of 1.30 eV, of which a film 500 nm thick on a mirror, with no reflection at its front, absorbs 35.2. With only the radiative loss of a perfect absorber with that gap, a film's efficiency would be 32.5%.", "Without the coupling, by the same functional and shift, absorption would reach 1 per μm at 1.50 eV, which is 0.03 eV above its band gap of 1.47 eV; the spread between polarisations would be 0.09 eV; at 589 nm the absorption would be 24 per μm and the index 2.46; a film's efficiency would be 31.5%.", "HSE06's own gap with the coupling is 1.17 eV, where this spectrum takes 1.30.", "The remaining notes are on the crystal's structure and ground state.", "Its Ce comes out tetravalent, with no moment, which is doubtful in a compound without N, O, F or Cl: in our tests Ce was trivalent in all 30 such compounds that had a gap and a measured structure, though most of their formulas ask for that. So the real crystal, if it exists, may have moments on Ce, and then a narrower gap or none, whatever the method's usual error."]}, "run_times": {"this_property": ["r²SCAN single point (12 atoms, 3×3×3 k-mesh): 12 s on 4 vCPUs (Intel Xeon).", "r²SCAN single point (12 atoms, 100 k-points): 14 s on 16 vCPUs (Intel Xeon).", "r²SCAN single point with band energies, 2 runs (12 atoms, 63 k-points): 9 s (bands at 50 k-points) and 21 s (bands at 98 k-points) on 16 vCPUs.", "HSE06 single point with band energies (12 atoms, 36 k-points, bands at 5 k-points): 3.2 min on 32 vCPUs (Intel Xeon).", "r²SCAN+SOC single point with band energies (12 atoms, 32 k-points, with a search for the band edges over many further k-points): 25 s on 16 vCPUs (Intel Xeon).", "r²SCAN+SOC single point with independent-particle optics (12 atoms, 63 k-points, 504-point k-mesh for the optics, 212 empty bands): 49 min on 32 vCPUs (Intel Xeon).", "r²SCAN single point with independent-particle optics (12 atoms, 63 k-points, 504-point k-mesh for the optics, 184 bands): 75 s on 16 vCPUs (Intel Xeon).", "r²SCAN single point with independent-particle optics (12 atoms, 84 k-points, 184 bands, k·p interpolation between the k-points): 2.1 min on 4 vCPUs (Intel Xeon).", "Together these used 29 vCPU-hours."]}}